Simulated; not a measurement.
{"formula": "Sc4TeSe3", "space_group": "Pmmm", "property": "optical response and colour of a metal", "method": {"name": "r²SCAN", "program": "dft", "known_error": "In our tests on 21 metals, its reflectance near 633 nm missed the measured one by 4 percentage points in the median, but by 19 to 28 in copper, TiN and AuAl₂, and in an earlier test by 38 in VN."}, "notes": ["The spectrum is that of independent particles, without local fields or spin–orbit coupling. The free electrons' damping isn't calculated, but taken as 0.1 eV. The transitions between bands are smeared by 0.1 eV, and their lifetimes, which would smooth peaks and dips, are left out.", "A reflectance is a flat surface's at normal incidence, and the colour is that of its mirror reflection in daylight. They and ε are means over polarisations. The film is free-standing and has that mean ε, and the sunlight is AM1.5G. The sphere is far smaller than the wavelength, and a value for a range is a mean over photon energy. The dip is the lowest clear local minimum from 390 to 750 nm, and its place is only rough.", "The lowest plasmon is taken as the first energy at which ε₁ rises through zero with an ε₂ under 2, or under 5 if that zero is sharp. The strongest peak of energy loss can lie far higher."], "structure": {"cell": {"a": 3.934, "b": 5.59, "c": 7.893}, "sites": [["Sc", "1a", 0, 0, 0], ["Sc", "1c", 0, 0, 0.5], ["Sc", "2t", 0.5, 0.5, 0.277], ["Te", "1e", 0, 0.5, 0], ["Se", "1g", 0, 0.5, 0.5], ["Se", "2s", 0.5, 0, 0.2516]], "relaxed_in": "r²SCAN", "starting_structure": "a calculated one from the Alexandria database"}, "values": {"unscreened_plasma_energy_of_free_electrons_eV": 4.55, "least_unscreened_plasma_energy_over_polarisations_eV": 3.61, "polarisation_of_plasmon_and_onset": "along b", "lowest_plasmon_eV": 2.24, "interband_onset_eV": null, "width_of_clear_window_above_plasmon_eV": 0.0, "reflectance_percent": {"450 nm": 11, "550 nm": 29, "633 nm": 54, "650 nm": 57}, "permittivity_at_633_nm": {"ε1": -3.2, "ε2": 3.5}, "dip_in_reflectance": {"wavelength_nm": 480, "reflectance_percent": 9}, "interband_ε2": {"0.5 eV": 34, "0.75 eV": 15, "1 eV": 7.0, "1.25 eV": 5.5, "1.5 eV": 6.0, "2 eV": 3.1, "3 eV": 2.3, "5 eV": 8.4}, "plasmonic_quality_−ε1/ε2_at_633_nm": 0.91, "colour_CIELAB": {"L*": 63, "a*": 21, "b*": 39, "C*": 44}, "sunlight_absorbed_by_an_opaque_piece_percent": 44, "daylight_through_a_10_nm_film_percent": 77, "width_of_hyperbolic_range_eV": 0.0, "absorption_of_a_small_sphere_in_water_um2_per_um3": {"400 to 700 nm": 30, "700 to 1350 nm": 13}, "mean_interband_ε2_from_800_to_2500_nm": 11}, "ground_state": {"method": "r²SCAN", "program": "dft", "energy_above_hull_meV_per_atom": 82, "magnetic_order": "none"}, "notes_on_the_results": {"notes": ["The free electrons' plasma energy is 4.55 eV (4.6 along a, 5.3 along b and 3.6 along c). The plasmon is given for light polarised along b, where the crystal conducts best. With the transitions between bands, the lowest plasmon lies at 2.24 eV, where that polarisation's ε₁ rises through zero and ε₂, with the free electrons' part, is 1.7. By axis, the lowest plasmons are: 2.35 eV along a, 2.24 eV along b and 2.44 eV along c.", "Up to 8 eV, the mean ε₂ of the transitions between bands has a local peak of 8.5 at 5.1 eV. For light polarised along b, the ε₂ of the transitions between bands is already over 1 at 0.3 eV, the lowest energy that is looked at, so no onset is given. But it falls under 1 higher up. Counting only energies below 5 eV, it stays there longest from 2.51 eV, and that stretch ends at 2.75 eV. It is over 1 at the plasmon, so no clear window, in which it would stay under 1, opens there.", "Between 0.5 and 5 eV, a small sphere of it in water absorbs with its most prominent peak at 1.93 eV, where its cross-section for each volume is 61 μm² per μm³ and ε is −2.7 + 2.2i for the polarisation that absorbs most. The sphere's plasmon needs ε₁ near −3.5 and a small ε₂.", "From 2.24 eV to 2.43 eV, ε₁ is negative for one polarisation and positive for another, and that is the widest of several such stretches. But to count as hyperbolic it has to be larger in size than ε₂ in both, and no such range is 0.05 eV wide. Within that stretch it comes nearest at 2.32 eV, where ε is −0.21 + 1.9i along a, 0.59 + 1.5i along b and −1.1 + 2.7i along c."]}, "run_times": {"this_property": ["r²SCAN single point with independent-particle optics (8 atoms, 320 k-points, 70 empty bands): 42 min on 4 vCPUs (AMD EPYC)."]}}